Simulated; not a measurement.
{"formula": "AuZn2", "space_group": "Cmcm", "property": "orbital make-up of the electronic states", "method": {"name": "r²SCAN, with Löwdin's projections of the states", "program": "our DFT code", "known_error": "In our tests on 61 crystals, our DFT code and VASP agreed within 0.05 eV on a centre and 1 point on a share nine times in ten, but another choice of orbitals often changes a share by 10 to 60% of itself, and typically moves a centre by 0.1 eV, or by 0.3 for an early metal's d and 0.7 for a metal's p."}, "notes": ["Our DFT code projects the states on free atoms' orbitals, made orthogonal by Löwdin's method, and our own script averages over energy, so counts and shares are approximate.", "A shell's centre is the mean energy of the middle 80% of its filled states, over all its element's atoms, and its marks are the means around their 10% and 90% points. Its count includes its share of the bonds, so a formally empty shell has one too.", "In our tests against measurement (in arXiv:1505.05245 and arXiv:2007.11150), r²SCAN put the d states of Zn and Cd 1.6 to 3.2 eV too high.", "Energies are from the Fermi level, and states are counted down to −12 eV, or −17 for Zn 3d. A shell may have gaps between its marks, so its centre is a mean and needn't be a level. Weight in a distant band can pull a mark far out, and the centre too.", "Densities of states are of both spins, and are converged to about 5%, except beside narrow peaks and in dips. Those at the Fermi level are averaged over about 0.1 eV, so beside a steep edge they take in its tail.", "These states are calculated without spin–orbit coupling, which would split Au 5d."], "caution": "Some of these results are doubtful; see the notes after them.", "values": {"filled_shells": {"Au 5d": {"electrons_per_atom": 9.8, "centre_eV": -5.46, "lower_mark_eV": -7.5, "upper_mark_eV": -4.2}, "Zn 3d": {"electrons_per_atom": 10.0, "centre_eV": -8.01, "lower_mark_eV": -8.6, "upper_mark_eV": -7.1}}, "states_at_the_fermi_level_per_eV_per_atom": 0.24, "mean_states_per_eV_per_atom_in_ranges_from_the_fermi_level": {"−1.5 to 0 eV": 0.24, "−0.3 to 0 eV": 0.24, "0 to 0.3 eV": 0.21, "0 to 1.5 eV": 0.26}, "shares_at_the_fermi_level_percent": {"Au 5d": 7, "Zn 3d": 1, "the rest": 92}, "states_at_the_fermi_level_per_eV_per_atom_of_its_element": {"Au 5d": 0.049, "Zn 3d": 0.005}}, "structure": {"cell": {"a": 3.798, "b": 12.277, "c": 3.898}, "sites": [["Au", "4c", 0, 0.0963, 0.25], ["Zn", "4c", 0, 0.4242, 0.25], ["Zn", "4c", 0, 0.7502, 0.25]], "relaxed_in": "r²SCAN", "starting_structure": "a calculated one from the Alexandria database"}, "ground_state": {"method": "r²SCAN", "program": "our DFT code", "energy_above_hull_meV_per_atom": 20, "magnetic_order": "none"}, "notes_on_the_results": {"notes": ["Within 1.5 eV of the Fermi level the density of states, per eV and atom and averaged over about 0.1 eV, is highest (0.30) at +1.25 eV. Within 1.5 eV of the Fermi level it is lowest (0.19) at +0.35 eV.", "The rest of the states lies in shells that aren't named, such as most elements' outer s, or in no orbital, as between the atoms. At the Fermi level it is so large that the named shells are a poor description. Most metals' empty p shells aren't projected on, so their neighbours' counts and shares take in part of that weight.", "The remaining notes are on the crystal's structure and ground state.", "Another structure of this formula, one built by analogy with a form of Mg₂Au, in space group Pnma, lies 20 meV per atom below the crystal."]}, "run_times": {"this_property": ["Our DFT code, r²SCAN single point with density of states (6 atoms, 900 k-points, 5,508-point k-mesh for the density of states): 29 s on 16 vCPUs (Intel Xeon)."]}}